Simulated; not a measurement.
{"formula": "RbCuZrSe3", "space_group": "P2_1/m", "property": "band gap", "method": {"name": "HSE06, without phonons or spin–orbit coupling, but for the values that name the coupling", "program": "dft", "known_error": "In our tests on nine compounds of Cu with an early transition metal, HSE06 was usually too wide, by 0.3 eV on average, and in two such oxides of Ag it was within 0.25."}, "notes": ["Coordinates of k are in the reciprocal axes of the conventional cell."], "caution": "The crystal's structure or ground state is in some doubt; see the notes after the results.", "values": {"band_gap_eV": 0.98, "gap_type": "indirect", "valence_top_at": "Γ", "conduction_bottom_at": "zone-boundary point k = (0, 0, 0.5)", "least_direct_gap_eV": 1.06, "least_direct_gap_at": "Γ", "band_gap_with_spin_orbit_eV": 0.97}, "measured": ["Measured on RbCuZrSe3 (Cmcm): band gap 0.95 eV (diffuse reflectance)."], "structure": {"cell": {"a": 8.949, "b": 3.907, "c": 9.623, "beta": 112.61}, "sites": [["Rb", "2e", 0.2273, 0.25, 0.2574], ["Cu", "2e", 0.0832, 0.25, 0.6008], ["Zr", "2e", 0.6896, 0.25, 0.1636], ["Se", "2e", 0.1154, 0.25, 0.8625], ["Se", "2e", 0.5297, 0.25, 0.8519], ["Se", "2e", 0.783, 0.25, 0.4565]], "relaxed_in": "r²SCAN+rVV10", "starting_structure": "a calculated one from the Alexandria database"}, "ground_state": {"method": "r²SCAN+rVV10", "program": "dft", "energy_above_hull_meV_per_atom": 12, "band_gap_eV": 0.43, "magnetic_order": "none"}, "notes_on_the_results": {"notes": ["The gap with spin–orbit coupling is HSE06's, less the 0.01 eV that the coupling takes from the gap in r²SCAN on this structure.", "The remaining notes are on the crystal's structure and ground state.", "The crystal lies 12 meV per atom above another structure of this formula, one from Alexandria in space group Cmcm."]}, "run_times": {"this_property": ["HSE06 single point with band energies (12 atoms, 63 k-points, bands at 4 k-points): 43 s on 16 vCPUs (Intel Xeon).", "HSE06 single point (12 atoms, 63 k-points): 20 s on 16 vCPUs (AMD EPYC).", "r²SCAN single point, 2 runs (12 atoms): 17 s (36 k-points) and 42 s (120 k-points) on 4 vCPUs (Intel Xeon).", "r²SCAN single point with band energies, 2 runs (12 atoms, 72 k-points): 6 s (bands at 38 k-points) and 13 s (bands at 149 k-points) on 16 vCPUs.", "r²SCAN single point with band energies (12 atoms, 72 k-points, bands at 11 k-points): 31 s on 4 vCPUs (Intel Xeon).", "r²SCAN+SOC single point with band energies (12 atoms, 63 k-points, with a search for the band edges over many further k-points): 14 s on 16 vCPUs (AMD EPYC).", "Together these used 32 vCPU-minutes.", "Of these, the runs added for a study of the band edges with spin–orbit coupling (methods run: r²SCAN, r²SCAN+SOC) used 15 vCPU-minutes.", "A calculation may also rest on runs that weren't added for it."]}}